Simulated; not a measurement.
{"material": "amorphous SiO₂/largely crystalline HfO₂ with an oxide layer of 75% Pa and 25% Nb", "family": "dipole layers between amorphous silica and largely crystalline hafnia", "design": {"dopant": "Nb", "codopant": "Pa", "share": 75}, "added_cations_1e14_per_cm2": {"Nb": 1.81, "Pa": 5.44}, "method": "Learned potentials made this structure. NEP89 quenched the two films, and PET-MAD relaxed them, and then, with every mass set to 25 u, melted the middle of the stack at 5000 K, held it at 3200 K for 4.5 ps, cooled it to 1400 K in 9 ps and then to 100 K, and relaxed it. r²SCAN at 500 eV (PAW, Γ point, dipole correction) then relaxed it for up to 12 steps, towards 0.12 eV/Å. Atoms tagged 0 stayed where the potentials put them, and those tagged 2 moved as one body. The undoped stacks' and crystalline oxides' values were calculated beforehand in the DFT code, with the same PAW files. A threshold shift is the vacuum step of a blank, which is the same stack with a layer of HfO₂, less this stack's.", "check_against_measurements": "This method missed its check: for six elements, differences between mean shifts were 0.32 V off, where 0.25 was allowed and predicting no change gives 0.44. That supports a large change's direction, and not its size. The other quantities are unchecked. No measured shift was compared for Nb. No measured shift was compared for Pa.", "limits": "There is no silicon channel, gate metal or fixed charge, and the layer was put at the interface by hand. The potentials have no explicit long-range electrostatics. PET-MAD's energies favour large dipoles more than r²SCAN's do, so it probably exaggerates differences between layers. The slab's free faces can set its gap. The melt's height is fixed by an assumed volume for each oxide, which the added thickness mostly repeats.", "note": "This is one small glass. Its step scatters from glass to glass by 0.6 to 1.2 V, depending on the layer, so only the mean of many is a prediction. A state's shares are as the DFT code divides it among the atoms, and another division would give other shares.", "zero_of_the_shifts": "The blank only adds HfO₂ to HfO₂, which should shift nothing, yet its vacuum step lies 0.26 ± 0.05 V from that of the stack with no layer, for an unknown cause. So the zero of these shifts is unsure by about that much, and those from the blank were mostly more negative than the measured ones. This layer's mean shift is negative from the blank and positive from the stack with no layer, so the calculation doesn't show which way it moves a threshold.", "threshold_shift_of_all_cells_V": {"mean": -0.155, "standard_error": 0.06, "cells": 128, "mean_from_the_stack_with_no_layer": 0.11}, "r2SCAN": {"vacuum_step_hafnia_less_silica_eV": -3.342, "slab_gap_eV": 0.993, "highest_filled_state_shares": {"O": 0.93, "Si": 0.06, "Hf": 0.0, "Nb": 0.0, "Pa": 0.01}, "lowest_empty_state_shares": {"O": 0.1, "Si": 0.0, "Hf": 0.01, "Nb": 0.0, "Pa": 0.88}, "threshold_shift_V": 1.446, "largest_force_left_eV_per_angstrom": 0.113, "dopants": {"Nb": {"effective_coordination_number": 4.93, "oxygen_bond_angstrom": 1.942, "share_of_its_oxygens_on_Si": 0.22, "share_of_its_oxygens_on_Hf": 0.56}, "Pa": {"effective_coordination_number": 5.26, "oxygen_bond_angstrom": 2.184, "share_of_its_oxygens_on_Si": 0.25, "share_of_its_oxygens_on_Hf": 0.61}}, "Si_O_Si_bridges": 42, "oxygens_on_one_Si": 13, "O_O_bonds": 0}, "structure_from_the_learned_potentials": {"cell_angstrom": [10.5, 10.5, 30.0], "elements": "O O O O Si Si O Si Si Si Si O O Si O O O O Si O O O Si O O O Si Si O Si Si Si Si O O O O Si O O O Si O Si O O O O Si O O O O O O Si Si O Si O O O O O Si O O O O Si O O Hf O O O O O O O O O O O O O O Hf O Hf O Hf O O Hf O O O O O Hf Hf O Hf O O O O O Hf O Hf Hf Hf O Hf O Hf O Hf O O O O O O Hf Hf Hf O Hf O O O Hf Hf Hf O O O O Hf Hf O O Nb O O O Pa O Pa O O O Pa O O O Pa Pa O O O Pa O O O O O O Nb", "tags": "1110011010111111010010010010010001010111011110111000001101001110101001011121111211222112221122121211212122222221122212121212111222121121211211121111111111111111111111111111", "positions_angstrom": [[7.608, 5.348, 13.116], [5.302, 1.322, 12.673], [1.522, 3.909, 11.142], [1.158, 9.436, 7.386], [10.282, 9.322, 8.192], [5.552, 8.463, 14.266], [3.24, 10.4, 13.226], [3.871, 9.848, 6.7], [10.425, 1.261, 15.622], [7.702, 5.45, 6.652], [3.598, 0.306, 9.558], [3.748, 7.1, 10.796], [1.18, 6.413, 10.713], [9.393, 1.71, 11.504], [2.361, 6.62, 13.132], [7.849, 1.293, 11.888], [6.388, 6.367, 6.452], [2.11, 0.51, 10.187], [8.786, 3.986, 9.045], [4.925, 8.612, 6.53], [10.266, 4.723, 9.142], [4.45, 1.598, 9.022], [5.206, 7.167, 7.213], [5.613, 6.891, 13.972], [5.641, 7.363, 8.778], [8.546, 9.056, 5.612], [2.294, 7.21, 11.58], [4.771, 2.083, 7.508], [7.656, 3.997, 5.917], [1.11, 4.976, 9.934], [1.164, 9.407, 5.774], [3.706, 4.853, 8.108], [9.131, 0.048, 6.015], [4.744, 4.999, 9.349], [3.899, 6.18, 7.173], [8.14, 4.46, 10.537], [9.299, 10.493, 7.645], [7.077, 4.867, 11.621], [7.181, 2.316, 14.214], [5.608, 9.251, 12.882], [9.624, 7.906, 7.732], [0.983, 10.021, 10.869], [7.438, 6.167, 15.697], [6.699, 2.13, 12.681], [4.442, 10.173, 10.781], [0.422, 7.996, 5.366], [1.74, 8.772, 11.628], [6.164, 6.133, 11.157], [5.06, 6.453, 10.036], [3.931, 3.467, 7.277], [6.352, 2.299, 7.376], [4.395, 0.877, 6.465], [0.125, 0.099, 5.309], [2.744, 9.601, 5.516], [10.48, 0.456, 11.733], [2.882, 9.692, 14.643], [9.46, 7.758, 6.096], [9.835, 2.689, 12.787], [7.792, 2.586, 6.723], [8.871, 6.288, 5.876], [9.304, 8.012, 14.228], [6.255, 3.517, 11.98], [9.508, 2.459, 10.138], [8.246, 1.367, 5.733], [4.63, 10.424, 12.351], [8.867, 2.793, 7.934], [1.62, 2.486, 17.018], [2.251, 5.004, 8.807], [7.91, 5.144, 8.257], [6.67, 5.689, 14.374], [3.472, 9.816, 8.288], [0.038, 9.338, 9.753], [7.225, 1.009, 20.337], [7.853, 9.494, 20.999], [1.454, 9.555, 24.689], [9.864, 5.537, 16.437], [2.748, 6.117, 21.084], [0.265, 5.748, 20.574], [6.788, 4.478, 19.155], [6.696, 6.057, 24.691], [2.722, 9.696, 21.086], [0.339, 0.274, 16.857], [1.768, 7.805, 22.872], [9.512, 9.56, 24.639], [9.508, 6.064, 24.646], [6.836, 1.656, 18.481], [4.682, 6.213, 17.274], [5.549, 0.807, 24.26], [4.299, 4.314, 22.679], [8.141, 6.06, 23.169], [7.649, 10.435, 17.024], [7.24, 7.687, 20.179], [4.298, 0.807, 22.674], [7.024, 4.309, 22.876], [4.242, 7.22, 18.854], [7.023, 0.808, 22.875], [7.907, 5.863, 21.111], [4.254, 6.067, 24.637], [5.549, 10.357, 20.022], [4.071, 8.592, 14.953], [5.552, 4.309, 24.263], [5.396, 3.119, 18.218], [7.022, 7.809, 22.878], [5.77, 4.552, 20.847], [1.772, 0.807, 22.871], [9.551, 0.808, 22.685], [9.51, 2.558, 24.64], [6.697, 9.559, 24.691], [1.769, 4.311, 22.866], [2.886, 9.556, 23.155], [4.255, 9.56, 24.628], [7.517, 1.909, 16.063], [8.65, 9.163, 15.728], [0.306, 0.807, 24.266], [9.55, 4.311, 22.686], [5.548, 7.808, 24.264], [6.033, 8.307, 18.58], [0.307, 4.308, 24.267], [3.126, 0.277, 15.867], [0.304, 7.806, 24.27], [9.622, 2.58, 16.226], [1.453, 6.053, 24.69], [5.47, 6.63, 20.419], [1.453, 2.56, 24.683], [1.156, 1.689, 14.665], [2.787, 2.479, 21.054], [3.844, 0.827, 20.385], [2.889, 6.058, 23.158], [8.139, 9.559, 23.168], [4.256, 2.559, 24.628], [9.264, 4.334, 20.439], [6.697, 2.558, 24.687], [5.559, 2.472, 20.612], [1.86, 0.526, 19.081], [8.141, 2.558, 23.166], [1.161, 7.496, 20.743], [2.888, 2.56, 23.153], [0.248, 9.051, 19.843], [8.136, 2.743, 21.108], [9.551, 7.805, 22.685], [5.446, 4.652, 14.736], [2.122, 4.32, 20.292], [8.005, 5.367, 17.449], [4.298, 7.807, 22.676], [9.406, 4.122, 18.438], [0.439, 4.07, 17.104], [3.967, 3.632, 16.742], [8.235, 6.897, 18.686], [1.456, 9.028, 14.886], [0.415, 0.768, 20.516], [5.482, 1.424, 16.248], [5.532, 10.223, 17.572], [3.196, 3.144, 14.199], [2.124, 7.451, 18.977], [4.139, 4.398, 19.57], [3.728, 5.605, 15.451], [4.171, 1.444, 18.468], [2.262, 6.834, 16.138], [6.935, 3.668, 16.815], [0.453, 6.883, 14.708], [1.35, 9.186, 17.726], [9.165, 0.446, 14.957], [10.449, 5.34, 13.425], [0.395, 3.055, 20.476], [1.117, 3.601, 13.166], [3.684, 9.056, 17.948], [9.187, 0.853, 19.6], [6.619, 8.952, 15.353], [10.133, 8.251, 16.815], [1.598, 4.685, 18.399], [1.463, 4.548, 15.413], [3.028, 2.226, 15.81]]}, "structure_after_r2SCAN": {"cell_angstrom": [10.5, 10.5, 30.0], "elements": "O O O O Si Si O Si Si Si Si O O Si O O O O Si O O O Si O O O Si Si O Si Si Si Si O O O O Si O O O Si O Si O O O O Si O O O O O O Si Si O Si O O O O O Si O O O O Si O O Hf O O O O O O O O O O O O O O Hf O Hf O Hf O O Hf O O O O O Hf Hf O Hf O O O O O Hf O Hf Hf Hf O Hf O Hf O Hf O O O O O O Hf Hf Hf O Hf O O O Hf Hf Hf O O O O Hf Hf O O Nb O O O Pa O Pa O O O Pa O O O Pa Pa O O O Pa O O O O O O Nb", "tags": "1110011010111111010010010010010001010111011110111000001101001110101001011121111211222112221122121211212122222221122212121212111222121121211211121111111111111111111111111111", "positions_angstrom": [[7.739, 5.446, 12.98], [5.396, 1.384, 12.663], [1.544, 3.96, 11.126], [1.158, 9.436, 7.386], [10.282, 9.322, 8.192], [5.858, 8.63, 14.203], [3.412, 10.386, 13.167], [3.871, 9.848, 6.7], [10.631, 1.541, 15.468], [7.702, 5.45, 6.652], [3.619, 0.303, 9.542], [3.761, 7.161, 10.785], [1.213, 6.438, 10.739], [9.495, 1.809, 11.481], [2.451, 6.711, 13.136], [7.926, 1.476, 11.858], [6.388, 6.367, 6.452], [2.15, 0.51, 10.209], [8.786, 3.986, 9.045], [4.925, 8.612, 6.53], [10.228, 4.821, 9.18], [4.45, 1.598, 9.022], [5.206, 7.167, 7.213], [5.796, 7.044, 13.951], [5.641, 7.363, 8.778], [8.546, 9.056, 5.612], [2.323, 7.28, 11.556], [4.771, 2.083, 7.508], [7.656, 3.997, 5.917], [1.106, 5.023, 9.91], [1.164, 9.407, 5.774], [3.706, 4.853, 8.108], [9.131, 0.048, 6.015], [4.722, 5.013, 9.373], [3.899, 6.18, 7.173], [8.062, 4.37, 10.503], [9.299, 10.493, 7.645], [7.063, 4.928, 11.563], [7.292, 2.52, 14.137], [5.826, 9.342, 12.78], [9.624, 7.906, 7.732], [0.988, 10.058, 10.862], [7.739, 6.356, 15.515], [6.749, 2.267, 12.633], [4.53, 10.184, 10.731], [0.422, 7.996, 5.366], [1.73, 8.811, 11.66], [6.163, 6.203, 11.143], [5.053, 6.48, 10.018], [3.931, 3.467, 7.277], [6.352, 2.299, 7.376], [4.395, 0.877, 6.465], [0.125, 0.099, 5.309], [2.744, 9.601, 5.516], [10.495, 0.497, 11.732], [3.174, 9.848, 14.657], [9.46, 7.758, 6.096], [10.018, 2.793, 12.749], [7.792, 2.586, 6.723], [8.871, 6.288, 5.876], [9.634, 8.329, 14.202], [6.179, 3.644, 12.012], [9.642, 2.539, 10.116], [8.246, 1.367, 5.733], [4.788, 10.47, 12.27], [8.867, 2.793, 7.934], [1.867, 2.769, 16.866], [2.251, 5.004, 8.807], [7.91, 5.144, 8.257], [6.889, 5.837, 14.269], [3.472, 9.816, 8.288], [0.052, 9.359, 9.758], [7.397, 1.373, 20.193], [7.986, 9.866, 20.859], [1.588, 9.943, 24.558], [10.08, 5.839, 16.39], [2.907, 6.494, 20.967], [0.43, 6.118, 20.443], [6.976, 4.819, 19.032], [6.831, 6.444, 24.56], [2.834, 10.108, 20.965], [0.442, 0.508, 16.696], [1.903, 8.192, 22.741], [9.646, 9.948, 24.508], [9.642, 6.452, 24.515], [7.006, 1.948, 18.326], [4.992, 6.461, 17.124], [5.683, 1.195, 24.129], [4.433, 4.702, 22.548], [8.275, 6.448, 23.038], [7.765, 10.741, 16.861], [7.389, 8.039, 20.028], [4.433, 1.195, 22.543], [7.158, 4.697, 22.745], [4.44, 7.457, 18.674], [7.157, 1.196, 22.744], [8.058, 6.227, 20.983], [4.389, 6.455, 24.506], [5.704, 10.707, 19.835], [4.438, 8.848, 15.002], [5.687, 4.696, 24.132], [5.601, 3.463, 18.1], [7.157, 8.196, 22.747], [5.981, 4.91, 20.723], [1.906, 1.195, 22.74], [9.685, 1.196, 22.554], [9.645, 2.946, 24.509], [6.832, 9.946, 24.56], [1.903, 4.699, 22.735], [3.021, 9.944, 23.024], [4.39, 9.947, 24.498], [7.712, 2.191, 15.963], [8.952, 9.499, 15.662], [0.44, 1.194, 24.135], [9.684, 4.699, 22.555], [5.682, 8.196, 24.133], [6.175, 8.636, 18.456], [0.441, 4.695, 24.136], [3.386, 0.496, 15.818], [0.438, 8.193, 24.139], [9.847, 2.872, 16.085], [1.587, 6.441, 24.559], [5.646, 6.953, 20.284], [1.588, 2.948, 24.552], [1.396, 1.92, 14.543], [2.941, 2.831, 20.918], [4.018, 1.206, 20.224], [3.023, 6.446, 23.027], [8.273, 9.946, 23.037], [4.39, 2.947, 24.497], [9.441, 4.692, 20.302], [6.831, 2.946, 24.556], [5.693, 2.807, 20.42], [2.005, 0.912, 18.935], [8.275, 2.946, 23.035], [1.342, 7.858, 20.59], [3.022, 2.948, 23.022], [0.47, 9.412, 19.638], [8.226, 3.154, 20.978], [9.685, 8.193, 22.554], [5.687, 4.814, 14.69], [2.302, 4.685, 20.193], [8.2, 5.665, 17.323], [4.432, 8.195, 22.545], [9.584, 4.404, 18.318], [0.643, 4.316, 16.99], [4.156, 3.974, 16.692], [8.383, 7.222, 18.553], [1.77, 9.198, 15.042], [0.638, 1.13, 20.399], [5.596, 1.78, 16.122], [5.654, 10.545, 17.443], [3.405, 3.484, 14.234], [2.306, 7.734, 18.846], [4.316, 4.793, 19.46], [3.973, 5.802, 15.312], [4.332, 1.768, 18.289], [2.547, 7.01, 16.069], [7.16, 3.954, 16.727], [0.635, 7.055, 14.719], [1.576, 9.451, 17.567], [9.338, 0.778, 14.805], [10.512, 5.542, 13.428], [0.554, 3.408, 20.398], [1.192, 3.849, 13.137], [3.846, 9.341, 17.842], [9.381, 1.254, 19.542], [7.005, 9.109, 15.193], [10.375, 8.47, 16.76], [1.77, 4.945, 18.308], [1.582, 4.86, 15.313], [3.354, 2.464, 15.76]]}, "run_times": ["melt and quench of 2 cells with the learned potential PET-MAD, 64 runs (172 atoms): 2,257 to 5,533 s each on 4 vCPUs (AMD EPYC, Intel Xeon).", "r²SCAN relaxation, 128 runs (172 atoms): 308 to 2,374 s each on 16 vCPUs (AMD EPYC, Intel Xeon).", "HSE06 single point, 4 runs (172 atoms): 555 to 691 s each on 16 vCPUs (AMD EPYC)."]}